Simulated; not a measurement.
{"formula": "Nb4AuSnB2", "space_group": "P-6m2", "property": "plasma frequency and Fermi velocity", "method": {"name": "r²SCAN", "program": "The DFT code and BoltzTraP2 26.3.1", "known_error": "In our tests on 28 metals, its plasma frequencies missed the measured ones by 13% in the median and were mostly too high, most of all in the magnets Fe and FeSn, at 1.7 and 2.6 times the measured."}, "notes": ["BoltzTraP2 interpolated the bands from 5740 irreducible k-points. The sums over the Fermi surface are at 300 K, without spin–orbit coupling. The plasma frequency is Drude's, unscreened. All electrons are taken to have one mean free path λ, which isn't calculated. Correlations that make electrons heavier are left out."], "structure": {"cell": {"a": 3.248, "c": 13.959}, "sites": [["Nb", "2g", 0, 0, 0.3346], ["Nb", "2h", "1/3", "2/3", 0.1561], ["Au", "1a", 0, 0, 0], ["Sn", "1d", "1/3", "2/3", 0.5], ["B", "2i", "2/3", "1/3", 0.2443]], "relaxed_in": "r²SCAN", "starting_structure": "a calculated one from the Open Quantum Materials Database"}, "values": {"plasma_frequency_eV": 3.28, "rms_fermi_velocity_1e5_m_per_s": 3.71, "resistivity_times_mean_free_path_1e-16_ohm_m2": 19.9, "lowest_plasma_frequency_eV": 2.19, "highest_plasma_frequency_eV": 3.71, "resistivity_times_mean_free_path_along_best_axis_1e-16_ohm_m2": 16.3, "resistivity_times_mean_free_path_along_worst_axis_1e-16_ohm_m2": 36.0}, "ground_state": {"method": "r²SCAN", "program": "dft", "energy_above_hull_meV_per_atom": 99, "magnetic_order": "none"}, "notes_on_the_results": {"notes": ["The plasma frequency is 3.71 eV in the ab plane and 2.19 along c, with a root mean square of 3.28. On their own k-mesh, these sums have 0.48 states per eV and atom at the Fermi level.", "The resistivity times λ is 16.3 × 10⁻¹⁶ Ω m² in the ab plane and 36.0 along c, with a harmonic mean of 19.9."]}, "run_times": {"this_property": ["r²SCAN single point with band energies, 2 runs (8 atoms, 432 k-points): 31 s (bands at 72 k-points) and 42 s (bands at 132 k-points) on 4 vCPUs (Intel Xeon).", "r²SCAN single point with band energies, 13 runs (8 atoms, 432 k-points): from 14 s (bands at 320 k-points) to 43 s (bands at 1,435 k-points) on 16 vCPUs (Intel Xeon), summing to 5.2 min.", "BoltzTraP2, band interpolation and Boltzmann transport, 5 runs (8 atoms, 6 bands): from 3 s (320 irreducible k-points) to 34 s (2,030 irreducible k-points) on 4 vCPUs (AMD EPYC), summing to 54 s.", "BoltzTraP2, band interpolation and Boltzmann transport (8 atoms, 6 bands, 5,740 irreducible k-points): 3.3 min on 32 vCPUs (AMD EPYC).", "Together these used 3.3 vCPU-hours."]}}